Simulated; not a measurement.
{"formula": "GaRhSe3", "space_group": "P2_1/m", "property": "relaxed structure and formation energy", "method": {"name": "r²SCAN+rVV10", "program": "dft", "known_error": "On layered crystals in our tests, it missed measured formation enthalpies by 0.08 eV per atom and volumes by 1.9% on average. Its competing phases and elements may have used any of our builds. Put on one zero, their energies agreed within 0.13 meV per atom in nine of ten, but about one magnetic run in fifty ended in another state."}, "notes": ["A learned potential took the relaxation's first steps, and DFT finished it. No distortion of lower symmetry was looked for, except any that an order of spins or orbitals brings, so the crystal may be unstable against one.", "The hull is built from a list of measured and predicted phases of these elements, in the same method. Most of those were relaxed by a learned potential and then loosely by DFT, which in a few left the potential's cell as it was.", "In our tests the cohesive energies of 22 transition metals missed by 0.4 eV per atom on average, and a compound carries its elements' errors in proportion.", "A label such as Se1 counts that element's sites, in the structure's order.", "The formation energy is relative to α-Ga, fcc Rh and trigonal Se."], "caution": "Some of these results are doubtful; see the notes after them.", "values": {"formation_energy_eV_per_atom": -0.542, "energy_above_hull_meV_per_atom": 68, "cohesive_energy_eV_per_atom": 3.93, "band_gap_eV": 0.91, "gap_is_direct": false, "least_direct_gap_eV": 1.01, "density_g_per_cm3": 5.99, "volume_Å3_per_atom": 22.71, "magnetic_order": "none", "dimensions_of_bonding": 2, "is_polar": false, "nearest_neighbours_Å": {"Ga–Se": 2.35, "Rh–Se": 2.46}, "neighbours": {"Ga": "4 Se (1 at 2.35, 2 at 2.43 and 1 at 2.53 Å) [GaSe₄, with angles of 89, 101, 114 and 143°]", "Rh": "6 Se at 2.46 to 2.55 Å [RhSe₆ octahedron, angles 83 to 99°]", "Se1": "2 Ga at 2.43 Å and 1 Rh at 2.46 Å", "Se2": "1 Ga at 2.35 Å and 2 Rh at 2.50 Å", "Se3": "3 Rh (2 at 2.51 and 1 at 2.55 Å) and 1 Ga at 2.53 Å"}, "shortest_distances_of_other_pairs_Å": {"Ga–Rh": 3.55, "Rh–Rh": 3.75, "Ga–Ga": 3.75}, "lowest_mixture_of_other_formulas": [{"formula": "RhSe2", "space_group": "Pnma", "share_of_atoms": 0.514, "formation_energy_eV_per_atom": -0.525, "structure_is_from": "the Materials Project"}, {"formula": "Ga2Se3", "space_group": "Cc", "share_of_atoms": 0.429, "formation_energy_eV_per_atom": -0.694, "structure_is_from": "the Materials Project"}, {"formula": "RhGa", "space_group": "Pm-3m", "share_of_atoms": 0.057, "formation_energy_eV_per_atom": -0.743, "structure_is_from": "the Materials Project"}], "energy_above_that_mixture_meV_per_atom": 68}, "structure": {"cell": {"a": 6.33, "b": 3.747, "c": 9.655, "beta": 97.51}, "sites": [["Ga", "2e", 0.0243, 0.25, 0.2504], ["Rh", "2e", 0.4522, 0.25, 0.8309], ["Se", "2e", 0.1442, 0.25, 0.647], ["Se", "2e", 0.398, 0.25, 0.2977], ["Se", "2e", 0.7198, 0.25, 0.052]], "relaxed_in": "r²SCAN+rVV10", "before_relaxation": {"source": "a calculated one from the Alexandria database", "space_group": "P2_1/m", "cell": {"a": 6.425, "b": 3.809, "c": 10.177, "beta": 98.66}, "sites": [["Ga", "2e", 0.0186, 0.25, 0.2473], ["Rh", "2e", 0.4592, 0.25, 0.835], ["Se", "2e", 0.1494, 0.25, 0.6547], ["Se", "2e", 0.3943, 0.25, 0.286], ["Se", "2e", 0.7086, 0.25, 0.0562]]}}, "notes_on_the_results": {"notes": ["Through its 4 Se, Ga shares edges with 2 Rh, and corners with 2 Ga (Ga–Se–Ga 101°) and 3 Rh. Through its 6 Se, Rh shares edges with 2 Ga and 4 Rh, and corners with 3 Ga.", "The strongest bonds, judged by their lengths, form layers, and the shortest contact between those is Se–Se at 3.68 Å.", "Another structure of this formula, one from Alexandria in space group Pnma, lies 58 meV per atom below the crystal. That structure has a formation energy of −0.600 eV per atom and 23.6 Å³ per atom, and is listed with 20 atoms in its primitive cell. On its own mesh of k-points, that structure's gap is 1.4 eV in r²SCAN+rVV10.", "No moments survive from a start with parallel spins.", "The band gap is indirect, from a point near k = (0.15, 0.14, −0.23) to a point near k = (0.5, 0, −0.25). The least direct gap lies at a point near k = (0.52, 0, −0.32). Here k is in the reciprocal axes of the conventional cell.", "At its size, the gap in r²SCAN+rVV10 is typically 20 to 40% too narrow, by our tests, and can be under half the real one."]}, "run_times": {"relaxation_and_ground_state": ["The learned potential PET-MAD, first guess at the structure, which DFT may not use (10 atoms): 15 s on 4 vCPUs (Intel Xeon).", "r²SCAN+rVV10 single point (10 atoms, 36 k-points, spin-polarised): 16 s on 4 vCPUs (AMD EPYC).", "r²SCAN+rVV10 relaxation, 2 runs (10 atoms): 11 s (168 k-points, 2 steps) and 14 s (80 k-points, 9 steps) on 16 vCPUs (AMD EPYC).", "r²SCAN+rVV10 single point with band energies, 2 runs (10 atoms, 100 k-points): 8 s (bands at 38 k-points) and 9 s (bands at 181 k-points) on 16 vCPUs (AMD EPYC).", "r²SCAN+rVV10 single point with band energies (10 atoms, 100 k-points, bands at 11 k-points): 15 s on 4 vCPUs (AMD EPYC).", "Together these used 14 vCPU-minutes."]}}